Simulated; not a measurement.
{"material": "amorphous Ba₀.₈La₀.₂O₁.₁ on 4H-SiC", "family": "amorphous insulators on GaN and silicon carbide", "design": {"channel": "4H-SiC", "host": "Ba", "guest": "La", "share": 0.2, "nitrogen": 0}, "what": "one cell of amorphous Ba₀.₈La₀.₂O₁.₁", "formula": "Ba32La8O44", "method": "Quenched from the melt with the learned potential PET-MAD, which also gave the vibrations, and relaxed with its cell in r²SCAN (our DFT code). The gap with vibrations is from one snapshot, so its difference from the gap at rest is noisy. A gap is at Γ. It passes over one filled level for every 20 anions, and up to as many empty ones that are spread over fewer than ten atoms. Our DFT code is version 0.2.0, and VASP is version 6.6.1, in our patched build r10. PET-MAD gives forces in two ways, as the gradient of its energy and by a quicker direct prediction, which needn't agree with it. This cell was quenched with the gradient, and the glasses in the method's own check against measurements with the direct forces. The optical permittivity is from r²SCAN in VASP.", "check_against_measurements": {"summary": "Barriers for holes were compared with 18 photoemission values from three groups, mostly of simple oxides on GaN. A change of insulator within one group's values was 0.63 eV off, against 1.03 eV for predicting no change, but among the metal oxides alone it was hardly better than predicting no change. Barriers for electrons failed the same check (1.6 eV off, no better than no change), and oxynitrides, the interface's own dipole and the other properties are unchecked.", "properties": {"barrier for holes": {"bar": "missed, with an error in a change of 0.63 eV, where 0.5 was allowed and predicting no change gives 1.03", "least_change_taken_as_resolved": "0.65 eV"}}, "failed": {"barrier for electrons": "an error in a change of 1.63 eV, against a bar of 0.50 and 1.60 for predicting no change"}}, "known_limit": "Against 12 measured cases on GaN and SiC, ten of this method's conduction edges were within about 0.8 eV, as often high as low. MgO's was about 3 eV too low, and that of an oxide of Al and Ti 1.5 eV too high. So a change in the barrier for electrons between insulators was no better than predicting none.", "caveats": ["By our own rule, a cell is partly crystallised if its cations' strongest Bragg peak is over half a perfect crystal's. Glassy ones have 0.15 to 0.4 of it, and some lie between.", "The hybrid's gaps of these glasses can miss those of real films by about 2 eV either way. Silica's is 9.9 eV against a measured 8.9 (Afanas'ev and Stesmans, 2000), and MgO's barriers on GaN are 2.3 eV for holes and 0.1 for electrons, against a measured 1.2 and 2.8 (Supardan and colleagues, 2019)."], "quench_ps": 14.4, "partly_crystallised": false, "density_g_cm3": 5.583, "optical_permittivity_zz": 3.878, "gap_ev": {"r2scan": 3.018, "hse06": 3.88, "dielectric_dependent_pbe0": 4.669, "dielectric_dependent_pbe0_with_vibrations": 4.341}, "cations": {"Ba": {"anions_around": 4.938, "median_bond_angstrom": 2.67}, "La": {"anions_around": 5.625, "median_bond_angstrom": 2.425}}, "largest_force_left_ev_angstrom": 0.034, "structure_from_learned_potential": {"lattice_angstrom": [[12.242, 0.0, 0.0], [0.0, 12.242, 0.0], [0.0, 0.0, 12.242]], "sites_fractional": [["O", 0.0395, 0.1135, 0.945], ["O", 0.9818, 0.6318, 0.1484], ["O", 0.4529, 0.9539, 0.179], ["O", 0.7664, 0.4812, 0.2872], ["Ba", 0.7876, 0.9405, 0.4764], ["Ba", 0.4111, 0.201, 0.8582], ["O", 0.7644, 0.1644, 0.4827], ["Ba", 0.3507, 0.9548, 0.654], ["Ba", 0.6474, 0.6754, 0.2929], ["O", 0.783, 0.8252, 0.2242], ["Ba", 0.1538, 0.044, 0.3731], ["Ba", 0.5158, 0.4491, 0.2066], ["Ba", 0.4526, 0.4276, 0.67], ["O", 0.6535, 0.8681, 0.0167], ["Ba", 0.4534, 0.7766, 0.0526], ["O", 0.4257, 0.6933, 0.2933], ["O", 0.4824, 0.6103, 0.7712], ["La", 0.6508, 0.9596, 0.1832], ["O", 0.0908, 0.1413, 0.5447], ["O", 0.3546, 0.0431, 0.452], ["O", 0.1382, 0.5775, 0.3929], ["O", 0.7369, 0.89, 0.6625], ["Ba", 0.9398, 0.2713, 0.5225], ["O", 0.6644, 0.3991, 0.7164], ["Ba", 0.6031, 0.5226, 0.9091], ["Ba", 0.2892, 0.4376, 0.9975], ["O", 0.2668, 0.1728, 0.0283], ["O", 0.3994, 0.8956, 0.8554], ["O", 0.1551, 0.8685, 0.6638], ["O", 0.6165, 0.134, 0.8779], ["O", 0.4868, 0.2014, 0.6471], ["Ba", 0.1349, 0.476, 0.6346], ["O", 0.9131, 0.283, 0.7259], ["La", 0.0986, 0.2, 0.1247], ["O", 0.0791, 0.3812, 0.0384], ["Ba", 0.608, 0.7052, 0.6418], ["Ba", 0.7022, 0.1973, 0.7032], ["Ba", 0.0837, 0.2855, 0.8486], ["O", 0.6046, 0.9348, 0.3756], ["Ba", 0.6078, 0.9372, 0.8357], ["Ba", 0.6836, 0.2623, 0.0101], ["O", 0.9522, 0.8233, 0.9214], ["O", 0.415, 0.7829, 0.5347], ["O", 0.3078, 0.4095, 0.4887], ["O", 0.9995, 0.3388, 0.2746], ["O", 0.3041, 0.4665, 0.2109], ["O", 0.8131, 0.4424, 0.9755], ["Ba", 0.5454, 0.1365, 0.4518], ["La", 0.8446, 0.4691, 0.7614], ["O", 0.0316, 0.0285, 0.1853], ["Ba", 0.9828, 0.8291, 0.2477], ["O", 0.4906, 0.3524, 0.0186], ["La", 0.4135, 0.8797, 0.3628], ["Ba", 0.2839, 0.2178, 0.5814], ["O", 0.2081, 0.8339, 0.3515], ["O", 0.7503, 0.1118, 0.1363], ["La", 0.9233, 0.4549, 0.1311], ["La", 0.3737, 0.6055, 0.4615], ["O", 0.014, 0.5654, 0.7727], ["La", 0.1411, 0.7609, 0.5112], ["O", 0.2253, 0.211, 0.2718], ["Ba", 0.0641, 0.6498, 0.9511], ["O", 0.5943, 0.6247, 0.0972], ["Ba", 0.7868, 0.2405, 0.2857], ["Ba", 0.4053, 0.1656, 0.1813], ["O", 0.5779, 0.2667, 0.2921], ["Ba", 0.6852, 0.4157, 0.4852], ["O", 0.9565, 0.7897, 0.4621], ["Ba", 0.2206, 0.9912, 0.9463], ["O", 0.2777, 0.3725, 0.7746], ["O", 0.2333, 0.1005, 0.7667], ["O", 0.5562, 0.5653, 0.4874], ["Ba", 0.7824, 0.7096, 0.0234], ["Ba", 0.2261, 0.6644, 0.2115], ["Ba", 0.928, 0.5809, 0.3943], ["Ba", 0.9028, 0.7659, 0.7262], ["Ba", 0.0494, 0.0368, 0.7129], ["O", 0.2683, 0.6561, 0.9955], ["O", 0.7557, 0.645, 0.8003], ["O", 0.8722, 0.4776, 0.5601], ["La", 0.1923, 0.392, 0.3325], ["Ba", 0.8952, 0.0006, 0.018], ["O", 0.2475, 0.6291, 0.6062], ["Ba", 0.3098, 0.7083, 0.7876]]}, "structure_after_r2scan": {"lattice_angstrom": [[11.998, -0.016, 0.134], [-0.016, 12.516, -0.267], [0.134, -0.267, 12.307]], "sites_fractional": [["O", 0.0282, 0.1178, 0.9437], ["O", 0.9812, 0.6243, 0.1624], ["O", 0.4516, 0.9556, 0.1784], ["O", 0.7655, 0.4823, 0.2859], ["Ba", 0.7851, 0.9308, 0.4826], ["Ba", 0.4083, 0.2054, 0.8507], ["O", 0.765, 0.1545, 0.4794], ["Ba", 0.3459, 0.9533, 0.6539], ["Ba", 0.6454, 0.6851, 0.2979], ["O", 0.7843, 0.8295, 0.2229], ["Ba", 0.1532, 0.0481, 0.3639], ["Ba", 0.5305, 0.4492, 0.2076], ["Ba", 0.446, 0.4348, 0.6692], ["O", 0.656, 0.8683, 0.0165], ["Ba", 0.4553, 0.7741, 0.0464], ["O", 0.4261, 0.6944, 0.2966], ["O", 0.481, 0.6148, 0.7858], ["La", 0.6497, 0.9568, 0.1856], ["O", 0.0846, 0.1394, 0.5407], ["O", 0.3485, 0.042, 0.4584], ["O", 0.1466, 0.5775, 0.3966], ["O", 0.7434, 0.8777, 0.6708], ["Ba", 0.9382, 0.2711, 0.5184], ["O", 0.6626, 0.4119, 0.7111], ["Ba", 0.6019, 0.5158, 0.9143], ["Ba", 0.2951, 0.4357, 0.0012], ["O", 0.2688, 0.1753, 0.0223], ["O", 0.3965, 0.8946, 0.8511], ["O", 0.1412, 0.8702, 0.6697], ["O", 0.6168, 0.1366, 0.8632], ["O", 0.4879, 0.2149, 0.6371], ["Ba", 0.1317, 0.4769, 0.6294], ["O", 0.9148, 0.2891, 0.7211], ["La", 0.0988, 0.2039, 0.1238], ["O", 0.0824, 0.3838, 0.0405], ["Ba", 0.626, 0.6909, 0.6645], ["Ba", 0.6969, 0.21, 0.6928], ["Ba", 0.0834, 0.284, 0.8495], ["O", 0.5986, 0.9246, 0.3773], ["Ba", 0.6103, 0.9393, 0.8386], ["Ba", 0.6958, 0.2555, 0.9996], ["O", 0.9693, 0.8132, 0.9392], ["O", 0.3624, 0.7902, 0.5181], ["O", 0.3042, 0.4077, 0.4903], ["O", 0.9982, 0.3321, 0.2679], ["O", 0.3131, 0.463, 0.2161], ["O", 0.8146, 0.4433, 0.9745], ["Ba", 0.5424, 0.1341, 0.4456], ["La", 0.8474, 0.4716, 0.7584], ["O", 0.0335, 0.034, 0.1812], ["Ba", 0.9896, 0.8288, 0.2459], ["O", 0.5009, 0.3466, 0.0213], ["La", 0.4016, 0.8803, 0.3563], ["Ba", 0.2803, 0.2172, 0.5809], ["O", 0.1969, 0.8373, 0.3401], ["O", 0.7412, 0.1118, 0.1324], ["La", 0.9169, 0.4531, 0.1357], ["La", 0.3724, 0.6049, 0.4607], ["O", 0.0167, 0.5743, 0.7728], ["La", 0.1498, 0.7657, 0.5107], ["O", 0.2309, 0.2124, 0.268], ["Ba", 0.0643, 0.6329, 0.9627], ["O", 0.596, 0.6288, 0.0987], ["Ba", 0.7885, 0.2318, 0.2854], ["Ba", 0.4133, 0.1709, 0.1691], ["O", 0.5804, 0.2745, 0.3037], ["Ba", 0.6823, 0.421, 0.4769], ["O", 0.9585, 0.7881, 0.4569], ["Ba", 0.212, 0.9941, 0.937], ["O", 0.2794, 0.3707, 0.7807], ["O", 0.2286, 0.1034, 0.7609], ["O", 0.56, 0.5756, 0.4889], ["Ba", 0.7846, 0.7089, 0.0262], ["Ba", 0.2286, 0.6552, 0.2141], ["Ba", 0.9317, 0.5842, 0.3949], ["Ba", 0.9225, 0.7658, 0.7399], ["Ba", 0.0381, 0.0437, 0.7058], ["O", 0.2707, 0.6495, 0.0007], ["O", 0.7613, 0.6424, 0.8094], ["O", 0.8796, 0.4761, 0.5583], ["La", 0.1965, 0.39, 0.333], ["Ba", 0.898, 0.9931, 0.0249], ["O", 0.2495, 0.6247, 0.6126], ["Ba", 0.3017, 0.7095, 0.7945]]}, "run_times": ["r²SCAN and HSE06 on the channel's crystal in our DFT code (8 atoms): 8 s on 16 vCPUs (Intel Xeon).", "melt and quench of the insulator on the channel with PET-MAD, 10 runs (264 atoms): 775 to 1,111 s each on 16 vCPUs (AMD EPYC).", "r²SCAN relaxation of the stack in our DFT code, 10 runs (360 atoms): 279 to 1,041 s each on 16 vCPUs (Intel Xeon).", "melt, quench and vibrations of the glass with PET-MAD, on its energy's gradient, 6 runs (84 atoms): 1,985 to 2,162 s each on 4 vCPUs (AMD EPYC).", "r²SCAN relaxation of the glass in our DFT code, 6 runs (84 atoms): 263 to 929 s each on 16 vCPUs (AMD EPYC, Intel Xeon).", "levels of the glass in our DFT code, once with HSE06 and twice with dielectric-dependent PBE0, 6 runs (84 atoms): 376 to 564 s each on 16 vCPUs (Intel Xeon)."]}